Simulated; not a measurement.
{"formula": "MnSeO3", "space_group": "P2_1/c", "property": "electronic permittivity and Born charges", "method": {"name": "HSE06 perturbation theory, with the ions held, on the structure from r²SCAN+U (U = 1.7 eV on Mn), in its magnetic order", "program": "dft", "known_error": "In our tests of HSE06 on 15 magnetic insulators, beside four in which it gave no value or didn't finish, the electronic permittivity was typically 6% from the measured one, and no crystal's mean error was much over 10%, except in two compounds of Eu, whose values were 20 and 51% too high."}, "notes": ["The indices and the reflectance, at normal incidence, hold well below the gap and above the vibrations, and the polarisability is by Clausius and Mossotti's relation. A single permittivity is a mean over directions, and the single index and the reflectance follow from the mean electronic permittivity. The principal indices are listed lowest first, and the birefringence is their spread.", "Tensors have x along a and y in the plane of a and b, and a Born tensor is that of the atom at its site's listed position, with a row for each direction of the field. An element's sites are numbered in the structure's order.", "The structure's stability wasn't tested in HSE06.", "The remaining notes are on the crystal's structure and ground state.", "In our tests on oxides of divalent Mn or Ni, the gap in r²SCAN with a U was mostly too narrow, by up to 1.8 eV.", "r²SCAN+U can choose the wrong magnetic order, or give one to a crystal that really has none."], "structure": {"cell": {"a": 8.057, "b": 8.353, "c": 10.51, "beta": 125.01}, "sites": [["Mn", "4e", 0.0253, 0.204, 0.0147], ["Mn", "4e", 0.3034, 0.1196, 0.8761], ["Se", "4e", 0.1383, 0.5031, 0.8314], ["Se", "4e", 0.4331, 0.6302, 0.21], ["O", "4e", 0.0287, 0.5119, 0.369], ["O", "4e", 0.0304, 0.0889, 0.641], ["O", "4e", 0.144, 0.1855, 0.3959], ["O", "4e", 0.2887, 0.705, 0.6555], ["O", "4e", 0.3381, 0.2096, 0.2337], ["O", "4e", 0.4719, 0.5849, 0.3845]], "relaxed_in": "r²SCAN+U (U = 1.7 eV on Mn)", "starting_structure": "a measured one from the Crystallography Open Database"}, "values": {"electronic_permittivity": 3.32, "refractive_index": 1.82, "principal_refractive_indices": [1.794, 1.82, 1.852], "birefringence": 0.058, "reflectance_below_the_gap": 0.085, "electronic_polarisability_Å3_per_formula_unit": 7.54, "electronic_permittivity_tensor": [[3.32, 0, -0.03], [0, 3.22, 0], [-0.03, 0, 3.42]], "born_charges_e": [{"site": "Mn1", "mean": 2.65, "tensor": [[2.56, -0.06, 0.15], [0.04, 2.49, -0.15], [-0.19, 0.05, 2.88]]}, {"site": "Mn2", "mean": 2.46, "tensor": [[2.42, -0.19, -0.02], [-0.31, 2.52, 0.06], [0.21, -0.12, 2.42]]}, {"site": "Se1", "mean": 2.62, "tensor": [[2.28, -0.56, -0.55], [-0.59, 2.79, -0.49], [-0.31, -0.34, 2.78]]}, {"site": "Se2", "mean": 2.62, "tensor": [[3.29, 0.11, 0.14], [0.21, 2.24, -0.75], [0.12, -0.78, 2.32]]}, {"site": "O1", "mean": -1.79, "tensor": [[-1.29, 0.22, 0.54], [0.26, -1.5, 0.21], [0, -0.17, -2.57]]}, {"site": "O2", "mean": -1.65, "tensor": [[-2.07, -0.55, -0.03], [-1.06, -1.51, 0.1], [0.23, 0.3, -1.36]]}, {"site": "O3", "mean": -1.71, "tensor": [[-1.29, -0.15, 0.15], [0.3, -2.65, -0.46], [0.36, -0.75, -1.2]]}, {"site": "O4", "mean": -1.57, "tensor": [[-1.7, -0.77, -0.43], [-0.49, -1.68, -0.12], [-0.75, -0.72, -1.34]]}, {"site": "O5", "mean": -1.81, "tensor": [[-2.82, 0.79, -0.52], [0.38, -1.35, 0.08], [-0.15, -0.01, -1.27]]}, {"site": "O6", "mean": -1.8, "tensor": [[-1.4, -0.46, 0.57], [-0.64, -1.35, 0.67], [0.49, 0.15, -2.66]]}]}, "ground_state": {"method": "r²SCAN+U", "program": "dft", "energy_above_hull_meV_per_atom": 0, "magnetic_order": "antiferromagnetic"}, "run_times": {"this_property": ["HSE06 single point (40 atoms, 6 k-points, spin-polarised): 2.2 min on 16 vCPUs (Intel Xeon).", "HSE06 DFPT permittivity and Born charges with their ground state (40 atoms, 6 k-points, further k-points of its own for the field's response, spin-polarised): 20 min on 32 vCPUs (Intel Xeon).", "Together these used 11 vCPU-hours."]}}